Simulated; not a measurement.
{"formula": "YSc2In3Se6", "space_group": "C2/m", "property": "point defect", "of": {"defect": "Se vacancy", "site": ["Se", "4i", 0.2799, 0, 0.7994]}, "method": {"name": "HSE06 supercell at one k-point, with the atoms held where r²SCAN+rVV10 left them after a search in PBEsol, and corrected for its size", "program": "VASP 6.6.1, with our DFT code for the band gap and the permittivities, and pydefect 0.10.1 for the correction", "known_error": "Seven anion vacancies' levels were 0.5 eV from measured ones on average."}, "notes": ["Charges from +2 to 0 were calculated, in a supercell of 48 atoms whose images lie 11.2 Å apart. There, at one mean-value k-point, away from Γ, VASP relaxed seven defect structures with PBEsol, and then, with r²SCAN+rVV10, the best at each charge that the defect held. A relaxation stops, often at its first step in the second functional, once it is predicted to gain under 4 meV more in the first or 8 meV in the second, and that gain is counted. One that runs out of steps may have up to 50 meV left. The size correction (after Kumagai and Oba) uses a static permittivity of 30 to 54 by axis. Of two sites it is on the one that is lowest at a charge of +2, by 0.05 eV in PBEsol. Its other charges were started only there, and on another site its levels may differ."], "caution": "Some of these results are doubtful; see the notes after them.", "structure": {"cell": {"a": 6.879, "b": 11.895, "c": 7.959, "beta": 106.67}, "sites": [["Y", "2a", 0, 0, 0], ["Sc", "4g", 0, 0.3332, 0], ["In", "2d", 0, 0.5, 0.5], ["In", "4h", 0, 0.1625, 0.5], ["Se", "4i", 0.2799, 0, 0.7994], ["Se", "8j", 0.2414, 0.1733, 0.2053]], "relaxed_in": "r²SCAN+rVV10", "starting_structure": "a calculated one from the Alexandria database"}, "values": {"host_band_gap_eV": 0.73, "further_charges_may_be_stable": true}, "ground_state": {"method": "r²SCAN+rVV10", "program": "our DFT code", "energy_above_hull_meV_per_atom": 40, "magnetic_order": "none"}, "notes_on_the_results": {"notes": ["VASP then ran HSE06 on three of the defect's structures and on the perfect cell, with the atoms held. Those are the states that were stable in r²SCAN or might become so, and the hybrid hasn't tested any other charge. The valence-band top is the perfect cell's highest level, moved by r²SCAN's step from its k-point to the true top, and the gap of 0.7 eV is HSE06's by our DFT code.", "As the Fermi level rises through the gap, the defect's charge seems to go from +2 to +1, then 0. (+2/+1) lies 0.11 eV above the valence-band top and 0.61 eV below the conduction-band bottom. (+1/0) lies 0.19 eV above the valence-band top and 0.54 eV below the conduction-band bottom. No negative state was found to be stable in the gap.", "Counting from the valence-band top, the study from r²SCAN+rVV10's energies, in the same gap, has (+1/0) at 0.06 eV.", "At a charge of +2, its 2 nearest Sc (at first 2.72 Å away) move about 0.3 Å outwards, its nearest Y (at first 2.83 Å away) moves about 0.15 Å outwards, and its 3 nearest In (at first 3.17 to 3.24 Å away) move about 0.1 Å outwards. At a charge of +1, with one unpaired electron and 57% of the atoms' spin on two Sc and one Y, its 2 nearest Sc (at first 2.72 Å away) move about 0.15 Å outwards, its nearest Y (at first 2.83 Å away) moves about 0.05 Å outwards, and its 3 nearest In (at first 3.17 to 3.24 Å away) move about 0.1 Å inwards. At a charge of 0, its 2 nearest Sc (at first 2.72 Å away) move about 0.15 Å outwards, its nearest Y (at first 2.83 Å away) moves by under 0.05 Å on average, and its 3 nearest In (at first 3.17 to 3.24 Å away) move by 0.3 to 0.7 Å inwards.", "No run was made at a negative charge, since the search stops where PBEsol shows no level of the defect's own for more electrons, so such a state isn't ruled out. That near the valence-band top, and at so high a charge, (+2/+1) may not lie in the gap at all, given the error of the correction for the cell's size.", "The study in r²SCAN has these doubts, which the hybrid hasn't tested. A separate search, for the crystal's doping limits, found this defect lower, with a formation energy at the valence-band top of 2.47 eV at a charge of −1, 2.68 eV at −2 and 3.20 eV at −3, though perhaps on another site. So a stable charge or a level may be missing or wrong here.", "The charge +1 is stable by only 0.04 eV, which is within this method's error, so it may not be stable at all.", "The remaining notes are on the crystal's structure and ground state.", "In r²SCAN+rVV10, a gap as narrow as this crystal's is often half the real one, or less."]}, "run_times": {"this_property": ["Our DFT code, r²SCAN single point (12 atoms, 30 k-points): 13 s on 4 vCPUs (AMD EPYC).", "Our DFT code, r²SCAN single point (12 atoms, 160 k-points): 11 s on 16 vCPUs (AMD EPYC).", "Our DFT code, r²SCAN single point with band energies, 2 runs (12 atoms, 84 k-points): 10 s (bands at 36 k-points) and 17 s (bands at 135 k-points) on 16 vCPUs (AMD EPYC).", "Our DFT code, HSE06 single point with band energies (12 atoms, 48 k-points, bands at 4 k-points): 3.6 min on 16 vCPUs (AMD EPYC).", "Our DFT code, r²SCAN single point with band energies (12 atoms, 63 k-points, bands at 4 k-points): 14 s on 4 vCPUs (AMD EPYC).", "Our DFT code, r²SCAN DFPT Γ-point phonons, permittivity and Born charges with their ground state (12 atoms, 84 k-points, 525-point k-mesh for the density and further k-points of its own for the field's response): 5.2 min on 16 vCPUs (AMD EPYC).", "pydefect, finite-size charge corrections, 9 runs: 2 to 3 s each on 4 vCPUs, summing to 23 s.", "Its runs, timed or not, include those on the perfect crystal, and the semilocal search for the defect's structures."]}}